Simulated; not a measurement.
{"formula": "LaVO4", "space_group": "P2_1/c", "property": "the electronic and static permittivities, Born charges and optical vibrations at Γ", "method": {"name": "the dielectric response, starting from the crystal as relaxed in LDA", "program": "our DFT code", "run_in": "LDA", "as_run": ["Our DFT code calculated the response to a field and the vibrations at Γ by perturbation theory in LDA, for the relaxed crystal. The k-mesh may be coarse for the vibrations. It wasn't refined further, since a small error in their forces would change the static permittivity by under 4%."], "by_quantity": ["birefringence: LDA, of the electrons alone, at long wavelengths; in size", "refractive index: LDA, of the electrons alone, at long wavelengths"], "in_general": "Perturbation theory gives the electronic permittivity and, except in most magnets, the Born charges. Where it can't take the ground state's functional, another stands in. Harmonic vibrations give the ions' part. Against measurements, r²SCAN's electronic permittivity was typically 5% off (HSE06's 2%), at worst 31% high or 66% low, and the top frequency 3%. Across 120 crystals, r²SCAN's static permittivity was typically 4% off below 20, and 21% above. Our DFT code gives the electrons' response and force constants. A repeat uses VASP. Our own scripts take slopes where runs give only forces or Berry phases, impose symmetry and sum rules, find the modes, and apply Gonze and Lee's formulas."}, "notes": ["Our DFT code calculated the response to a field and the vibrations at Γ by perturbation theory in LDA, for the relaxed crystal. The k-mesh may be coarse for the vibrations. It wasn't refined further, since a small error in their forces would change the static permittivity by under 4%."], "values": {"electronic_permittivity": 4.66, "static_permittivity": 14.8, "refractive_index": 2.159, "birefringence": 0.147, "lowest_optical_vibration_at_Γ_in_cm⁻¹": 68, "highest_vibration_at_Γ_without_the_longitudinal_shift_in_cm⁻¹": 902, "highest_vibration_at_Γ_with_the_longitudinal_shift_in_cm⁻¹": 949}, "structure": {"cell": {"a": 6.598, "b": 7.172, "c": 8.231, "beta": 125.64}, "sites": [["La", "4e", 0.1719, 0.1572, 0.2768], ["V", "4e", 0.3148, 0.6665, 0.1993], ["O", "4e", 0.1067, 0.6549, 0.6133], ["O", "4e", 0.1836, 0.0023, 0.7571], ["O", "4e", 0.3422, 0.6074, 0.015], ["O", "4e", 0.3864, 0.224, 0.1177]], "relaxed_in": "LDA", "starting_structure": "a measured one from the Crystallography Open Database"}, "notes_on_the_results": {"notes": ["Electronic permittivity ε∞, with the ions held: 4.46 along b, and from 4.44 to 5.08 in the plane of a and c, with a mean of 4.66. Well below the gap and above the vibrations, the mean gives a refractive index of 2.159, and the birefringence is 0.147.", "Born charges in e, as means over directions: La +4.63 (principal values +4.28, +4.48 and +5.12), V +3.74 (principal values +3.21, +3.43 and +4.59), O1 −2.15 (principal values −3.54, −1.76 and −1.16), O2 −2.16 (principal values −3.75, −1.91 and −0.81), O3 −1.98 (principal values −3.56, −1.37 and −1.01), O4 −2.08 (principal values −3.62, −1.87 and −0.74).", "Static permittivity, with the ions free and the cell held: 12.9 along b, and from 13.3 to 18.1 in the plane of a and c, with a mean of 14.8. Of the 10.1 that the ions add to the mean, 2.14 comes from the vibration at 180 cm⁻¹ (kinetic energy 50% La and 41% O), 1.72 from that at 172 cm⁻¹ (40% La, 33% O and 27% V) and 1.29 from that at 130 cm⁻¹ (67% O, 21% La and 11% V). The lowest vibration that adds 0.1 or more is at 80 cm⁻¹ (72% La and 19% O), and adds 0.13. The polar vibrations' mean frequency, weighted by what each adds and taken over inverse squares, is 166 cm⁻¹.", "Optical vibrations at Γ, without the longitudinal shift, run from 68 to 902 cm⁻¹, and number 69. The lowest one's kinetic energy is 70% La and 23% O, and the highest one's 78% O and 22% V. With the field that a long polar wave brings, the highest frequency in any direction is 949 cm⁻¹, and that vibration's kinetic energy is 68% O and 32% V."]}, "run_times": {"this_calculation": ["Our DFT code, LDA DFPT Γ-point phonons, permittivity and Born charges with their ground state (24 atoms, 36 k-points, 36-point k-mesh for the density and further k-points of its own for the field's response): 38 s on 16 vCPUs (AMD EPYC)."]}}